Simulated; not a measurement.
{"formula": "In(SO4)(OH)", "space_group": "C2/c", "property": "refractive index and optical absorption", "method": {"name": "r²SCAN by independent particles, moved to HSE06's gap, without excitons, local fields, phonons or spin–orbit coupling", "program": "dft", "known_error": "In our tests on 54 crystals with direct gaps over 1.2 eV, it missed the refractive index measured below the gap by 3% on average, while Abbe numbers were about a quarter too high, and absorption near the edge was often only half the measured."}, "notes": ["The remaining notes are on the crystal's structure and ground state.", "The gap in r²SCAN is typically 20 to 30% too narrow, by our tests."], "structure": {"cell": {"a": 7.757, "b": 7.36, "c": 7.725, "beta": 119.97}, "sites": [["In", "4c", 0.25, 0.25, 0], ["H", "4e", 0, 0.5141, 0.25], ["S", "4e", 0, 0.141, 0.25], ["O", "4e", 0, 0.6457, 0.25], ["O", "8f", 0.0921, 0.2626, 0.1672], ["O", "8f", 0.1532, 0.0272, 0.4107]], "relaxed_in": "r²SCAN", "starting_structure": "a guess, made by putting other elements into another crystal's structure, and relaxing or resizing it with learned potentials"}, "values": {"refractive_index_at_long_wavelengths": 1.63, "electronic_permittivity": 2.67, "refractive_index_at_589_nm": 1.65, "refractive_index_at_589_nm_by_polarisation": {"at 28° from a": 1.64, "at 58° from c": 1.65, "along b": 1.66}, "birefringence_at_long_wavelengths": 0.019, "birefringence_at_589_nm": 0.017, "abbe_number": 68, "onset_of_direct_absorption_at_1_per_μm_eV": 6.01, "onset_above_band_gap_eV": 0.62, "onset_of_direct_absorption_at_10_per_μm_eV": 7.34, "direct_absorption_at_589_nm_per_μm": 0, "efficiency_of_an_ideal_solar_cell_0.5_μm_thick_by_direct_absorption_percent": 0.0}, "ground_state": {"method": "r²SCAN", "program": "dft", "energy_above_hull_meV_per_atom": 0, "magnetic_order": "none"}, "notes_on_the_results": {"notes": ["Every transition is moved up by 1.20 eV, which makes the least direct gap 5.38 eV, as in HSE06. That is also its band gap.", "The transition across r²SCAN's least direct gap, at Γ, is forbidden or nearly so: its Kane energy 2|p|²/m is under 0.01 eV. The first transition at that point whose mean Kane energy is 1 eV or more lies 1.83 eV higher.", "Direct absorption that is under 1 per μm, but can still matter in a thick piece, begins at the least direct gap of 5.38 eV.", "Some polarisation reaches 1 per μm at 5.81 eV, and at 6.90 eV all of them do, a spread of 1.10 eV. The first polarisation lies at 30° from a and the last along b, 90° apart.", "Up to 12 eV, the mean ε₂, smoothed by 0.1 eV, has a peak of 3.3 at 11.7 eV.", "The onsets share the error of HSE06's gap. In our tests on crystals other than halides to which it gave 4 to 6 eV, HSE06 missed 14 measured band gaps by 0.4 eV on average, nearly always too narrow, and 28 edges of absorption by as much, either way."]}, "run_times": {"this_property": ["HSE06 single point with band energies (16 atoms, 32 k-points, bands at 2 k-points): 15 s on 16 vCPUs (AMD EPYC).", "r²SCAN single point with independent-particle optics (16 atoms, 96 k-points, 48-point k-mesh for the optics, 94 bands, k·p interpolation between the k-points): 40 s on 4 vCPUs (AMD EPYC).", "r²SCAN single point with independent-particle optics (16 atoms, 96 k-points, 1 k-point for the optics, 27 empty bands): 14 s on 4 vCPUs (AMD EPYC).", "Together these used 7.6 vCPU-minutes."]}}